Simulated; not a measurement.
{"formula": "KDy2Cl7", "space_group": "P2_1/c", "property": "Bader charges", "method": {"name": "r²SCAN+rVV10, with Bader's analysis of the density", "program": "our DFT code", "known_error": "In our tests on ten compounds of lanthanides with 4f in the core, our DFT code's charge on the lanthanide was 0.03 to 0.08 e higher than VASP's, and no other element's differed by more."}, "notes": ["A Bader charge is not an oxidation state: in a salt it's usually smaller, and in an alloy it also counts how the atoms share the space.", "Our own script averages the atoms' charges, and gives any maximum of the density on a bond between two like atoms of a non-metal or metalloid to those atoms.", "The remaining notes are on the crystal's structure and ground state.", "Dy is calculated as trivalent, with its 4f electrons held in the core, so their moment and levels are left out. Its PAW file is pslibrary's, regenerated with an added f projector that was set by agreement with VASP.", "The gap in r²SCAN+rVV10 is usually too narrow, but the 4f levels that are left out, above all Pr's and Tb's, can really lie inside a wide gap, and make the real one narrower still."], "caution": "The crystal's structure or ground state is in some doubt; see the notes after the results.", "structure": {"cell": {"a": 6.82, "b": 12.525, "c": 12.459, "beta": 90.4}, "sites": [["K", "4e", 0.3018, 0.2089, 0.4591], ["Dy", "4e", 0.2097, 0.6614, 0.7532], ["Dy", "4e", 0.2872, 0.5363, 0.2626], ["Cl", "4e", 0.0153, 0.6713, 0.3349], ["Cl", "4e", 0.0627, 0.067, 0.6217], ["Cl", "4e", 0.0605, 0.0918, 0.8852], ["Cl", "4e", 0.2357, 0.6844, 0.0994], ["Cl", "4e", 0.4222, 0.5223, 0.8716], ["Cl", "4e", 0.4556, 0.5707, 0.6132], ["Cl", "4e", 0.5072, 0.7085, 0.3197]], "relaxed_in": "r²SCAN+rVV10", "starting_structure": "a measured one from the Crystallography Open Database"}, "values": {"mean_charges_e": {"K": 0.89, "Dy": 2.13, "Cl": -0.73}, "mean_basin_volumes_Å3": {"K": 21.9, "Dy": 15.0, "Cl": 30.5}}, "ground_state": {"method": "r²SCAN+rVV10", "program": "our DFT code", "energy_above_hull_meV_per_atom": 0, "magnetic_order_without_4f_moments": "none"}, "notes_on_the_results": {"notes": ["The remaining notes are on the crystal's structure and ground state.", "The crystal's relaxation moved far from the starting structure."]}, "run_times": {"this_property": ["Our DFT code, r²SCAN+rVV10 single point with Bader charges (40 atoms, 45 k-points): 47 s on 16 vCPUs (AMD EPYC)."]}}